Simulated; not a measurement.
{"formula": "Cs2AgBiBr6", "space_group": "Fm-3m", "property": "the optical frequencies, with the atoms that move in each", "method": {"name": "lattice dynamics at Γ, starting from the crystal as relaxed in PBE", "program": "our DFT code", "run_in": "PBE", "as_run": ["Our DFT code calculated the vibrations at Γ by perturbation theory in PBE, for the relaxed crystal."], "in_general": "The harmonic frequencies at the zone centre of the primitive cell are calculated in the ground state's own method and magnetic order, for a metal or an insulator. They leave out the longitudinal shift, anharmonicity and the rest of the zone, so they can't show that a crystal is stable. Against 15 or more crystals' measurements, r²SCAN's and HSE06's highest frequency was typically 2 or 3% off, more if soft. Our DFT code gives the force constants, or VASP the forces on displaced atoms, from which our own scripts take them. The scripts impose the crystal's symmetry and the acoustic sum rule, and find the modes."}, "notes": ["Our DFT code calculated the vibrations at Γ by perturbation theory in PBE, for the relaxed crystal."], "caution": "Some of these results are doubtful; see the notes after them.", "values": {"lowest_optical_vibration_at_Γ_in_cm⁻¹": -16, "highest_vibration_at_Γ_without_the_longitudinal_shift_in_cm⁻¹": 160}, "structure": {"cell": {"a": 11.478}, "sites": [["Cs", "8c", 0.25, 0.25, 0.25], ["Ag", "4a", 0, 0, 0], ["Bi", "4b", 0.5, 0.5, 0.5], ["Br", "24e", 0.2487, 0, 0]], "relaxed_in": "PBE", "starting_structure": "a calculated one from the Materials Project"}, "notes_on_the_results": {"notes": ["Optical vibrations at Γ in cm⁻¹, each with the element that has the largest share of its kinetic energy: 16i (×3, 100% Br), 29 (×3, 75% Cs), 29 (×3, 100% Cs), 37 (×3, 100% Br), 48 (×3, 53% Br), 63 (×3, 100% Br), 84 (×3, 49% Ag), 118 (×2, 100% Br), 126 (×3, 62% Br), 160 (100% Br). In a polar crystal these are the transverse frequencies.", "The lowest frequency is too near zero to tell whether the crystal would distort, since for such a vibration a real one under 20 cm⁻¹ can't be told from an imaginary one.", "With an imaginary vibration, no element's frequency in step with its copies is given, nor the root mean square of all."], "on_the_method": {"caveats": ["The lowest frequency is too near zero to tell whether the crystal would distort, since for such a vibration a real one under 20 cm⁻¹ can't be told from an imaginary one."]}}, "run_times": {"this_calculation": ["Our DFT code, PBE DFPT Γ-point phonons with their ground state (10 atoms, 4×4×4 k-mesh): 37 s on 16 vCPUs (Intel Xeon)."]}}